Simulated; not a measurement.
{"formula": "Ti3Ta2B6", "space_group": "Cmmm", "property": "orbital make-up of the electronic states", "method": {"name": "r²SCAN, with Löwdin's projections of the states", "program": "our DFT code", "known_error": "In our tests on 61 crystals, our DFT code and VASP agreed within 0.05 eV on a centre and 1 point on a share nine times in ten, but another choice of orbitals often changes a share by 10 to 60% of itself, and typically moves a centre by 0.1 eV, or by 0.3 for an early metal's d and 0.7 for a metal's p."}, "notes": ["Our DFT code projects the states on free atoms' orbitals, made orthogonal by Löwdin's method, and our own script averages over energy, so counts and shares are approximate.", "A shell's centre is the mean energy of the middle 80% of its filled states, over all its element's atoms, and its marks are the means around their 10% and 90% points. Its count includes its share of the bonds, so a formally empty shell has one too.", "Energies are from the Fermi level, and states are counted down to −17 eV. A shell may have gaps between its marks, so its centre is a mean and needn't be a level. Weight in a distant band can pull a mark far out, and the centre too.", "Densities of states are of both spins, and are converged to about 5%, except beside narrow peaks and in dips. Those at the Fermi level are averaged over about 0.1 eV, so beside a steep edge they take in its tail.", "The rest of the states lies in shells that aren't named, such as most elements' outer s, or in no orbital, as between the atoms. Most metals' empty p shells aren't projected on, so their neighbours' counts and shares take in part of that weight.", "These states are calculated without spin–orbit coupling, which would split Ta 5d."], "structure": {"cell": {"a": 3.066, "b": 22.432, "c": 3.275}, "sites": [["Ti", "2a", 0, 0, 0], ["Ti", "4j", 0, 0.1951, 0.5], ["Ta", "4i", 0, 0.3849, 0], ["B", "4i", 0, 0.2718, 0], ["B", "4j", 0, 0.0815, 0.5], ["B", "4j", 0, 0.461, 0.5]], "relaxed_in": "r²SCAN", "starting_structure": "a calculated one from the Open Quantum Materials Database"}, "values": {"filled_shells": {"Ti 3d": {"electrons_per_atom": 2.8, "centre_eV": -2.24, "lower_mark_eV": -6.4, "upper_mark_eV": -0.5}, "Ta 5d": {"electrons_per_atom": 3.9, "centre_eV": -2.89, "lower_mark_eV": -7.2, "upper_mark_eV": -0.7}, "B 2p": {"electrons_per_atom": 2.6, "centre_eV": -4.31, "lower_mark_eV": -8.8, "upper_mark_eV": -1.7}}, "states_at_the_fermi_level_per_eV_per_atom": 0.3, "mean_states_per_eV_per_atom_in_ranges_from_the_fermi_level": {"−1.5 to 0 eV": 0.42, "−0.3 to 0 eV": 0.32, "0 to 0.3 eV": 0.26, "0 to 1.5 eV": 0.25}, "shares_at_the_fermi_level_percent": {"Ti 3d": 57, "Ta 5d": 28, "B 2p": 12, "the rest": 3}, "states_at_the_fermi_level_per_eV_per_atom_of_its_element": {"Ti 3d": 0.63, "Ta 5d": 0.46, "B 2p": 0.065}}, "ground_state": {"method": "r²SCAN", "program": "our DFT code", "energy_above_hull_meV_per_atom": 11, "magnetic_order": "none"}, "notes_on_the_results": {"notes": ["Within 1.5 eV of the Fermi level the density of states, per eV and atom and averaged over about 0.1 eV, is highest (0.70) at −0.95 eV. Within 1.5 eV of the Fermi level it is lowest (0.16) at +0.65 eV.", "The remaining notes are on the crystal's structure and ground state.", "Another structure of this formula, one from OQMD in space group Cmmm too but with its atoms arranged differently, lies 9 meV per atom below the crystal."]}, "run_times": {"this_property": ["Our DFT code, r²SCAN single point with density of states (11 atoms, 1,584 k-points, 9,680-point k-mesh for the density of states): 59 s on 16 vCPUs (Intel Xeon)."]}}